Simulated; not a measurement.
{"formula": "LiReO2F4", "space_group": "P-42_1m", "property": "Raman spectrum", "method": {"name": "harmonic modes at Γ, from force constants by displacements in r²SCAN+rVV10, and Born charges and Raman tensors by perturbation theory in r²SCAN, with Placzek's formula for a powder's areas at 532 nm and 300 K, off resonance", "program": "The DFT code, with our own scripts for the modes, their symmetries and their areas", "known_error": "In our tests on 40 insulators, half of 110 measured Raman lines were met within 1.4%, and nine in ten within 7%; the line of largest area was the one that is measured strongest in 8 of 10 crystals (whose spectra we took from memory), and no efficiency was set against a measured one."}, "notes": ["Strongest means of largest area. Widths aren't calculated, and a narrow line may stand taller.", "A mode whose frequency is imaginary or zero has no Raman strength.", "Only a few kinds of bond are examined in naming a mode's motion, so it may also stretch others.", "Polar modes are given at their transverse frequencies, with only the Raman area that is scattered within about 15 cm⁻¹ of those. Their longitudinal and oblique waves scatter at other frequencies, and are left out of the lines, the total and the shares.", "A negative frequency is an imaginary one.", "The values leave out spin–orbit coupling.", "The remaining notes are on the crystal's structure and ground state.", "The gap of a halide in r²SCAN+rVV10 is typically 25 to 35% too narrow, by our tests.", "With spin–orbit coupling a gap in r²SCAN+rVV10 is usually too narrow, so it needn't be nearer the real one than the gap without."], "caution": "Some of these results are doubtful; see the notes after them.", "values": {"lines_allowed_by_symmetry": 30, "strongest_line_cm-1": 1064, "strongest_line_percent_of_area": 28, "strongest_line_efficiency_1e-9_per_cm_per_sr": 140, "total_efficiency_1e-9_per_cm_per_sr": 510, "lines": [{"frequency_cm-1": -28, "symmetry": "B1", "area_percent_of_strongest": null, "kinetic_energy_and_motion": "F 69%, O 31%"}, {"frequency_cm-1": 59, "symmetry": "E", "area_percent_of_strongest": 4, "kinetic_energy_and_motion": "Re 70%, F 19%"}, {"frequency_cm-1": 91, "symmetry": "A1", "area_percent_of_strongest": 5, "kinetic_energy_and_motion": "Re 70%, F 18%"}, {"frequency_cm-1": 129, "symmetry": "E", "area_percent_of_strongest": 11, "kinetic_energy_and_motion": "F 58%, O 38%"}, {"frequency_cm-1": 157, "symmetry": "E", "area_percent_of_strongest": "<1", "kinetic_energy_and_motion": "F 58%, O 37%"}, {"frequency_cm-1": 177, "symmetry": "B1", "area_percent_of_strongest": 28, "kinetic_energy_and_motion": "F 61%, O 39%"}, {"frequency_cm-1": 216, "symmetry": "E", "area_percent_of_strongest": 4, "kinetic_energy_and_motion": "Li 44%, F 38%"}, {"frequency_cm-1": 239, "symmetry": "E", "area_percent_of_strongest": 2, "kinetic_energy_and_motion": "F 52%, Li 28%, O 19%"}, {"frequency_cm-1": 252, "symmetry": "E", "area_percent_of_strongest": 4, "kinetic_energy_and_motion": "F 44%, O 34%, Re 21%"}, {"frequency_cm-1": 252, "symmetry": "A1", "area_percent_of_strongest": 4, "kinetic_energy_and_motion": "F 85%"}, {"frequency_cm-1": 270, "symmetry": "E", "area_percent_of_strongest": "<1", "kinetic_energy_and_motion": "F 43%, Li 41%"}, {"frequency_cm-1": 272, "symmetry": "B2", "area_percent_of_strongest": "<1", "kinetic_energy_and_motion": "F 88%"}, {"frequency_cm-1": 328, "symmetry": "E", "area_percent_of_strongest": 28, "kinetic_energy_and_motion": "F 66%, O 26%"}, {"frequency_cm-1": 340, "symmetry": "B2", "area_percent_of_strongest": "<1", "kinetic_energy_and_motion": "F 74%"}, {"frequency_cm-1": 340, "symmetry": "B1", "area_percent_of_strongest": 50, "kinetic_energy_and_motion": "F 70%, O 30%"}, {"frequency_cm-1": 348, "symmetry": "A1", "area_percent_of_strongest": 1, "kinetic_energy_and_motion": "F 84%"}, {"frequency_cm-1": 357, "symmetry": "E", "area_percent_of_strongest": "<1", "kinetic_energy_and_motion": "Li 58%, F 24%"}, {"frequency_cm-1": 394, "symmetry": "A1", "area_percent_of_strongest": 5, "kinetic_energy_and_motion": "Li 77%, F 17%"}, {"frequency_cm-1": 397, "symmetry": "B2", "area_percent_of_strongest": 6, "kinetic_energy_and_motion": "O 78%, Li 16%"}, {"frequency_cm-1": 412, "symmetry": "A1", "area_percent_of_strongest": 19, "kinetic_energy_and_motion": "O 79%"}, {"frequency_cm-1": 452, "symmetry": "E", "area_percent_of_strongest": 2, "kinetic_energy_and_motion": "F 88%"}, {"frequency_cm-1": 455, "symmetry": "B2", "area_percent_of_strongest": 1, "kinetic_energy_and_motion": "Li 48%, F 38%"}, {"frequency_cm-1": 483, "symmetry": "B2", "area_percent_of_strongest": "<1", "kinetic_energy_and_motion": "F 75%, Li 21%"}, {"frequency_cm-1": 518, "symmetry": "A1", "area_percent_of_strongest": 6, "kinetic_energy_and_motion": "F 88%"}, {"frequency_cm-1": 625, "symmetry": "E", "area_percent_of_strongest": "<1", "kinetic_energy_and_motion": "F 86%"}, {"frequency_cm-1": 652, "symmetry": "B2", "area_percent_of_strongest": "<1", "kinetic_energy_and_motion": "F 96%"}, {"frequency_cm-1": 670, "symmetry": "A1", "area_percent_of_strongest": 37, "kinetic_energy_and_motion": "F 94%"}, {"frequency_cm-1": 1016, "symmetry": "E", "area_percent_of_strongest": 31, "kinetic_energy_and_motion": "O 90%; stretches Re–O"}, {"frequency_cm-1": 1049, "symmetry": "B2", "area_percent_of_strongest": 4, "kinetic_energy_and_motion": "O 94%; stretches Re–O"}, {"frequency_cm-1": 1064, "symmetry": "A1", "area_percent_of_strongest": 100, "kinetic_energy_and_motion": "O 94%; stretches Re–O"}], "optical_modes_by_where_symmetry_allows_them": {"Raman": "8A1 + 3B1", "Raman and infrared": "7B2 + 12E", "neither Raman nor infrared": "3A2"}, "mean_electronic_permittivity": 2.63}, "structure": {"cell": {"a": 4.644, "c": 8.763}, "sites": [["Li", "2c", 0, 0.5, 0.0801], ["Re", "2c", 0, 0.5, 0.7219], ["O", "4e", 0.2, 0.7, 0.6023], ["F", "4e", 0.1885, 0.6885, 0.9047], ["F", "4e", 0.2195, 0.7195, 0.2402]], "relaxed_in": "r²SCAN+rVV10", "starting_structure": "a measured one from the Crystallography Open Database"}, "ground_state": {"method": "r²SCAN+rVV10", "program": "dft", "energy_above_hull_meV_per_atom": 0, "magnetic_order": "none"}, "notes_on_the_results": {"notes": ["In the vibration at 1064 cm⁻¹, with the largest move of an atom taken as 0.1 Å, the first-order changes of length include +0.11 Å for Re–O (1.68 Å long).", "For the three strongest lines, the sites with at least 15% of the kinetic energy are: O (94%) in the A1 line at 1064 cm⁻¹; F2 (51%), O (30%) and F1 (19%) in the B1 line at 340 cm⁻¹; F2 (81%) in the A1 line at 670 cm⁻¹. An element's sites are numbered in the structure's order.", "The lowest frequency is too near zero to tell whether the crystal would distort, since for such a vibration a real one under 30 cm⁻¹ can't be told from an imaginary one.", "Its harmonic spectrum, by frozen waves, has a mode of 29i cm⁻¹ at Γ, so the crystal may distort at 0 K, and all of this is for the undistorted structure."]}, "run_times": {"this_property": ["r²SCAN+rVV10 finite-difference Γ-point phonons with their ground state (16 atoms, 75 k-points): 52 s on 16 vCPUs (AMD EPYC).", "r²SCAN DFPT permittivity and Born charges with their ground state (16 atoms, 75 k-points, further k-points of its own for the field's response): 13 s on 16 vCPUs (AMD EPYC).", "r²SCAN DFPT Raman tensors and χ⁽²⁾ with their ground state (16 atoms, 32 k-points, further k-points of its own for the field's response): 34 s on 16 vCPUs (AMD EPYC).", "Together these used 26 vCPU-minutes."]}}